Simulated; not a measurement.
{"formula": "Sr2HfNbO6", "space_group": "C2/m", "property": "relaxed structure and formation energy", "method": {"name": "r²SCAN", "program": "dft", "known_error": "On oxides and halides in our tests, it missed measured formation enthalpies by 0.07 eV per atom and volumes by 1% on average. Its competing phases and elements may have used any of our builds. Put on one zero, their energies agreed within 0.13 meV per atom in nine of ten, but about one magnetic run in fifty ended in another state."}, "notes": ["A learned potential took the relaxation's first steps, and DFT finished it. No distortion of lower symmetry was looked for, except any that an order of spins or orbitals brings, so the crystal may be unstable against one.", "The values with spin–orbit coupling rest on a further run, with no atom moved and the spins started along c. All the others leave it out.", "The hull is built from a list of measured and predicted phases of these elements, in the same method. Most of those were relaxed by a learned potential and then loosely by DFT, which in a few left the potential's cell as it was.", "In our tests the cohesive energies of 22 transition metals missed by 0.4 eV per atom on average, and a compound carries its elements' errors in proportion.", "The states at the Fermi level are averaged over about 0.1 eV.", "A label such as O1 counts that element's sites, in the structure's order.", "The formation energy is relative to fcc Sr (ferromagnetic in r²SCAN, unlike the real metal; the moments lower that metal by about 8 meV per Sr atom), hcp Hf, bcc Nb and O₂ molecules.", "Without a U, r²SCAN can turn an insulating oxide or halide with moments into a metal.", "r²SCAN can give a metal moments that are too large, or that the real one lacks, and can choose the wrong order."], "caution": "Some of these results are doubtful; see the notes after them.", "structure": {"cell": {"a": 9.924, "b": 5.744, "c": 5.778, "beta": 125.5}, "sites": [["Sr", "4i", 0.2493, 0, 0.7434], ["Hf", "2a", 0, 0, 0], ["Nb", "2d", 0, 0.5, 0.5], ["O", "4i", 0.2532, 0, 0.1901], ["O", "8j", 0.0338, 0.2523, 0.2864]], "relaxed_in": "r²SCAN", "before_relaxation": {"source": "a calculated one from the Alexandria database", "space_group": "C2/m", "cell": {"a": 10.014, "b": 5.799, "c": 5.823, "beta": 125.49}, "sites": [["Sr", "4i", 0.2497, 0, 0.7431], ["Hf", "2a", 0, 0, 0], ["Nb", "2d", 0, 0.5, 0.5], ["O", "4i", 0.2518, 0, 0.1871], ["O", "8j", 0.0346, 0.2512, 0.2859]]}}, "values": {"formation_energy_eV_per_atom": -3.331, "energy_above_hull_meV_per_atom": 43, "cohesive_energy_eV_per_atom": 6.67, "band_gap_eV": 0.0, "states_at_fermi_level_per_eV_per_atom": 0.27, "unenhanced_sommerfeld_coefficient_mJ_per_K2_per_mol_of_atoms": 0.64, "density_g_per_cm3": 6.72, "volume_Å3_per_atom": 13.41, "magnetic_order": "antiferromagnetic", "kind_of_order_is_decided_in_this_method": false, "net_moment_μB_per_formula_unit": 0.0, "formation_energy_with_spin_orbit_eV_per_atom": -3.33, "band_gap_with_spin_orbit_eV": 0.0, "states_at_fermi_level_with_spin_orbit_per_eV_per_atom": 0.27, "dimensions_of_bonding": 3, "is_polar": false, "nearest_neighbours_Å": {"Nb–O": 2.03, "Hf–O": 2.08, "Sr–O": 2.56}, "neighbours": {"Sr": "11 O at 2.56 to 3.09 Å [1 more O at 3.22 Å]", "Hf": "6 O at 2.08 Å [HfO₆ octahedron]", "Nb": "6 O at 2.03 Å [NbO₆ octahedron]", "O1": "1 Nb at 2.03 Å, 1 Hf at 2.08 Å (Nb–O–Hf 160°) and 3 Sr (1 at 2.56 and 2 at 2.90 Å)", "O2": "1 Nb at 2.03 Å, 1 Hf at 2.08 Å (Nb–O–Hf 165°) and 4 Sr (2 at 2.66 to 2.67 and 2 at 3.08 to 3.09 Å)"}, "shortest_distances_of_other_pairs_Å": {"Sr–Hf": 3.5, "Sr–Nb": 3.5}, "lowest_mixture_of_other_formulas": [{"formula": "SrHfO3", "space_group": "Pnma", "share_of_atoms": 0.5, "formation_energy_eV_per_atom": -3.652, "structure_is_from": "the Materials Project"}, {"formula": "SrNbO3", "space_group": "Pnma", "share_of_atoms": 0.5, "formation_energy_eV_per_atom": -3.095, "structure_is_from": "the Materials Project"}], "energy_above_that_mixture_meV_per_atom": 43}, "notes_on_the_results": {"notes": ["Through its 11 O, Sr shares faces with 4 Sr, 3 Hf and 3 Nb, edges with 2 Sr, 1 Hf and 1 Nb, and corners with 10 Sr. Through its 6 O, Hf shares faces with 6 Sr, edges with 2 Sr, and corners with 6 Nb. Through its 6 O, Nb shares faces with 6 Sr, edges with 2 Sr, and corners with 6 Hf.", "Another structure of this formula, one from the Materials Project in space group Fm-3m, lies 15 meV per atom above the crystal.", "The magnetic order is undecided, since the runs disagree on how the lowest states rank.", "Its electrons could fill whole bands, but these overlap the next by at least 0.81 eV."]}, "run_times": {"relaxation_and_ground_state": ["The learned potential PET-MAD, first guess at the structure, which DFT may not use (10 atoms): 14 s on 4 vCPUs (AMD EPYC).", "r²SCAN single point, 5 runs (10 atoms): from 10 s (5×5×5 k-mesh, light settings) to 14 s (5×5×5 k-mesh, spin-polarised, light settings) on 4 vCPUs (AMD EPYC), summing to 61 s.", "r²SCAN single point, 11 runs: from 9 s (20 atoms, 64 k-points, spin-polarised, light settings) to 73 s (20 atoms, 384 k-points, spin-polarised) on 16 vCPUs (AMD EPYC), summing to 3.6 min.", "r²SCAN relaxation, 8 runs: from 8 s (10 atoms, 300 k-points, spin-polarised, 2 steps) to 59 s (20 atoms, 168 k-points, spin-polarised, 6 steps) on 16 vCPUs (AMD EPYC), summing to 3.5 min.", "r²SCAN relaxation, 3 runs (10 atoms): from 1.7 min (300 k-points, spin-polarised, 2 steps) to 4.7 min (300 k-points, spin-polarised, 6 steps) on 16 vCPUs (AMD EPYC), summing to 9.4 min.", "r²SCAN single point, 2 runs (10 atoms, 9×9×9 k-mesh): 52 s and 3.1 min (spin-polarised) on 16 vCPUs (AMD EPYC).", "r²SCAN single point with band energies (20 atoms, 384 k-points, bands at 229 k-points, spin-polarised): 83 s on 16 vCPUs (AMD EPYC).", "r²SCAN single point with density of states (20 atoms, 64 k-points, 512-point k-mesh for the density of states, spin-polarised): 36 s on 16 vCPUs (AMD EPYC).", "r²SCAN+SOC single point with density of states (20 atoms, 64 k-points, 512-point k-mesh for the density of states): 2.0 min on 16 vCPUs (AMD EPYC).", "Together these used 6.6 vCPU-hours."]}}